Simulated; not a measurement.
{"material": "amorphous Hf₆₄Al₃₆ oxynitride with 21% N", "nominal_atomic_percent": {"Al": 13.6, "Hf": 24.18, "N": 13.07, "O": 49.16}, "how_its_cells_were_made": "The learned potential PET-MAD-S 1.6 cooled 6 melts of about 99 atoms (starting temperature 4100 to 4400 K) at 89 to 280 K/ps, with its pressure corrected to DFT's, to 45% of their starting temperature, and then to 300 K in a few ps. VASP, in r²SCAN+rVV10 without spin, then relaxed each glass's atoms and volume at 0 K. Springs kept the hot anions from pairing. So fast a quench leaves more disorder than a real glass has, and the composition may really crystallise or unmix.", "cell": "Number 4 of 6. One cell's values scatter about the glass's.", "atoms_in_the_cell": {"Al": 13, "Hf": 24, "N": 13, "O": 48}, "structure": {"method": "A learned potential's quench, last relaxed in r²SCAN+rVV10 by our DFT code.", "cubic_cell_side_angstrom": 10.628, "positions_angstrom": {"Al": [[9.11, 10.22, 0.0], [1.38, 6.88, 2.49], [2.23, 3.85, 3.49], [4.38, 5.35, 2.55], [10.21, 9.72, 2.29], [3.69, 6.08, 10.58], [6.55, 4.77, 0.98], [10.34, 4.35, 2.57], [1.35, 9.54, 4.68], [3.38, 10.36, 2.62], [4.85, 4.2, 4.86], [8.24, 5.54, 7.58], [4.52, 1.95, 7.2]], "Hf": [[0.6, 2.28, 0.6], [7.73, 2.83, 6.3], [8.13, 1.85, 1.4], [9.88, 5.46, 10.52], [4.89, 9.92, 5.42], [7.6, 5.5, 4.03], [3.95, 8.48, 7.88], [9.14, 0.06, 5.56], [6.84, 7.54, 9.98], [2.09, 3.08, 8.78], [1.57, 8.67, 10.48], [1.39, 0.04, 8.07], [9.62, 8.21, 8.35], [5.43, 1.74, 3.15], [4.6, 9.97, 0.11], [4.61, 2.57, 0.27], [6.79, 0.33, 8.49], [7.49, 8.02, 5.92], [2.29, 1.48, 5.34], [2.77, 6.92, 5.29], [6.9, 9.2, 2.83], [1.58, 6.28, 8.22], [0.15, 4.66, 5.78], [4.75, 4.97, 8.02]], "N": [[7.34, 7.56, 3.91], [3.47, 6.53, 7.24], [2.66, 1.55, 7.4], [6.42, 2.94, 1.36], [2.13, 0.3, 3.75], [5.0, 9.89, 3.4], [9.25, 8.87, 6.6], [7.83, 5.81, 0.1], [10.14, 0.68, 1.27], [4.33, 1.01, 1.6], [6.62, 3.76, 4.75], [3.02, 9.04, 5.95], [4.01, 3.57, 3.29]], "O": [[0.63, 8.42, 1.64], [0.76, 1.52, 9.23], [6.17, 5.55, 2.51], [0.73, 0.17, 6.08], [7.65, 7.21, 8.09], [9.82, 6.08, 8.41], [2.94, 10.0, 9.25], [8.2, 6.09, 5.88], [9.2, 4.04, 6.93], [2.98, 9.39, 1.2], [4.28, 3.1, 8.83], [2.83, 5.06, 9.38], [3.04, 6.34, 1.69], [0.32, 3.88, 9.97], [8.61, 9.28, 1.55], [8.15, 9.17, 9.51], [10.23, 9.72, 4.02], [8.93, 1.95, 4.98], [1.08, 3.28, 2.33], [2.56, 2.53, 0.15], [4.45, 1.41, 5.19], [5.58, 9.09, 9.11], [4.22, 3.75, 6.43], [5.4, 0.99, 9.87], [7.98, 0.96, 10.24], [1.62, 5.48, 3.82], [9.5, 4.7, 4.03], [1.21, 8.38, 8.1], [0.93, 6.45, 6.17], [5.25, 6.37, 9.52], [6.28, 2.08, 7.51], [5.57, 8.28, 6.51], [5.0, 0.08, 7.34], [10.57, 9.71, 9.64], [1.39, 3.21, 4.96], [4.32, 5.91, 4.39], [7.21, 9.98, 5.08], [6.69, 4.69, 7.68], [0.68, 6.86, 10.12], [9.37, 3.5, 1.35], [3.14, 7.59, 9.78], [5.99, 8.68, 0.97], [7.24, 0.78, 2.8], [0.02, 5.86, 1.77], [1.27, 4.33, 7.44], [1.76, 8.0, 3.87], [8.39, 0.85, 7.31], [4.69, 4.74, 0.7]]}}, "density": {"method": "The volume that VASP's r²SCAN+rVV10 gave after the learned potential's quench.", "known_error": "It was 4% from the measured density (root mean square) in 45 oxide glasses and dense films.", "g_per_cm3": 7.72}, "thermal_conductivity": {"method": "Calculated by the harmonic theory of Allen and Feldman, in r²SCAN+rVV10 without spin, by our plane-wave PAW DFT code. That relaxed the cell's atoms again at its volume, to 0.003 eV/Å, and found its force constants by perturbation theory, at 500 eV and Γ. They were interpolated to 4×4×4 wavevectors, with the long-ranged forces of the Born charges. A mode's diffusivity sums its couplings to the others by the heat flux, and we gave that sum's delta function a Gaussian's standard deviation of 1.3 meV, which is four spacings of the lower half of the modes. The modes have Bose–Einstein statistics, and the structure is frozen at every temperature. Anharmonicity, the long free paths of sound waves, any electrons' heat and a film's interfaces are left out.", "known_error": "It usually reads low, and it failed its check on films. For about 55 bulk oxide glasses at room temperature, it gave a median 0.8 of the measured value, and 0.65 to 1.1 for eight in ten. About a quarter of those were measured as diffusivities, which we multiplied by our own heat capacities. For 19 oxide and nitride films the median was 0.8 too, but that range was 0.5 to 1.6, and it predicted the changes between one laboratory's films no better than assuming none. In–Zn and In–Ga–Zn oxides read 0.45 to 0.75, and no oxide of Hf or Zr could be checked. Other temperatures are nearly unchecked, and the cold values can be much lower still, as Si₃N₄'s was at 100 K.", "at_300_k_w_per_m_k": 0.787, "along_x_y_and_z_at_300_k_w_per_m_k": [0.803, 0.753, 0.805], "by_temperature_w_per_m_k": {"100 K": 0.359, "150 K": 0.508, "200 K": 0.628, "250 K": 0.719, "300 K": 0.787, "400 K": 0.875, "500 K": 0.925, "600 K": 0.956}}, "dielectric_response": {"method": "Perturbation theory in r²SCAN+rVV10 by our DFT code, on a shifted 2×2×2 mesh, with the ions' part from the harmonic modes at Γ. One soft mode can dominate that part in a cell.", "known_error": "These weren't themselves checked against measurements. In 356 oxide cells both constants were a median 2% above those of a method in VASP, whose static constant erred by about 25% against measured oxides. That one was 1.6 to 1.8 times too high for five of nine films with much La or Zr, and only 0.4 to 0.6 of the four highest measured constants, those of Nb₂O₅, SrTa₂O₆, LaLuO₃ and a bismuth borate.", "electronic_dielectric_constant": 4.42, "static_dielectric_constant": 17.7, "mean_born_charges_e": {"Al": 2.92, "Hf": 4.71, "N": -2.91, "O": -2.36}}, "notes_on_the_results": {"remarks": ["1 of the 6 melts showed Bragg peaks at first, and ended amorphous only when cooled again, faster."]}, "run_times": ["r²SCAN+rVV10 relaxation, perturbation theory with a field and Allen–Feldman sums in our DFT code (98 atoms): 792 s on 16 vCPUs (AMD EPYC)."]}